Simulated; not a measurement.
{"formula": "Na8Ti5O14", "space_group": "P-1", "property": "electric field gradients and quadrupole couplings", "method": {"name": "r²SCAN", "program": "dft", "known_error": "In our tests on 74 crystals, 83 quadrupole couplings of various elements lay typically 10% from the measured ones, and within 25% four times in five, though small ones can be far off."}, "notes": ["The gradients are for atoms at rest. Vzz is the tensor's principal value of largest size. A coupling is the size of eQVzz/h, for the isotope's tabulated quadrupole moment Q (Stone, IAEA, INDC(NDS)-0833, 2021). A site's number counts its element's sites in the structure's order.", "The remaining notes are on the crystal's structure and ground state.", "In a wide-gap oxide of Ti, V, Nb, Ta, Mo or W, the gap in r²SCAN is typically 0 to 15% below the measured edge of absorption, by our tests."], "caution": "Some of these results are doubtful; see the notes after them.", "values": {"sites": {"Na1": {"Vzz_1e21_V_per_m2": 1.45, "asymmetry": 0.6, "Vzz_axis": "at 82° to its shortest bond (to O)", "isotope": "23Na", "quadrupole_coupling_size_MHz": 3.66, "highest_NQR_line_MHz": 1.94}, "Na2": {"Vzz_1e21_V_per_m2": -1.88, "asymmetry": 0.33, "Vzz_axis": "at 30° to its shortest bond (to O)", "isotope": "23Na", "quadrupole_coupling_size_MHz": 4.74, "highest_NQR_line_MHz": 2.41}, "Na3": {"Vzz_1e21_V_per_m2": -1.77, "asymmetry": 0.57, "Vzz_axis": "at 16° to its shortest bond (to O)", "isotope": "23Na", "quadrupole_coupling_size_MHz": 4.44, "highest_NQR_line_MHz": 2.34}, "Na4": {"Vzz_1e21_V_per_m2": -1.29, "asymmetry": 0.68, "Vzz_axis": "at 40° to its shortest bond (to O)", "isotope": "23Na", "quadrupole_coupling_size_MHz": 3.25, "highest_NQR_line_MHz": 1.74}, "Na5": {"Vzz_1e21_V_per_m2": 1.11, "asymmetry": 0.88, "Vzz_axis": "at 83° to its shortest bond (to O)", "isotope": "23Na", "quadrupole_coupling_size_MHz": 2.78, "highest_NQR_line_MHz": 1.56}, "Na6": {"Vzz_1e21_V_per_m2": -1.54, "asymmetry": 0.42, "Vzz_axis": "towards a neighbouring O", "isotope": "23Na", "quadrupole_coupling_size_MHz": 3.88, "highest_NQR_line_MHz": 2.0}, "Na7": {"Vzz_1e21_V_per_m2": -1.13, "asymmetry": 0.91, "Vzz_axis": "at 44° to its shortest bond (to O)", "isotope": "23Na", "quadrupole_coupling_size_MHz": 2.83, "highest_NQR_line_MHz": 1.6}, "Na8": {"Vzz_1e21_V_per_m2": -1.56, "asymmetry": 0.85, "Vzz_axis": "at 23° to its shortest bond (to O)", "isotope": "23Na", "quadrupole_coupling_size_MHz": 3.92, "highest_NQR_line_MHz": 2.18}, "Na9": {"Vzz_1e21_V_per_m2": 1.26, "asymmetry": 0.77, "Vzz_axis": "at 65° to its shortest bond (to O)", "isotope": "23Na", "quadrupole_coupling_size_MHz": 3.17, "highest_NQR_line_MHz": 1.73}, "Ti1": {"Vzz_1e21_V_per_m2": 1.45, "asymmetry": 0.66, "isotope": "49Ti", "quadrupole_coupling_size_MHz": 8.65, "highest_NQR_line_MHz": 1.77}, "Ti2": {"Vzz_1e21_V_per_m2": 2.7, "asymmetry": 0.78, "isotope": "49Ti", "quadrupole_coupling_size_MHz": 16.1, "highest_NQR_line_MHz": 3.23}, "Ti3": {"Vzz_1e21_V_per_m2": 0.98, "asymmetry": 0.69, "isotope": "49Ti", "quadrupole_coupling_size_MHz": 5.84, "highest_NQR_line_MHz": 1.19}, "Ti4": {"Vzz_1e21_V_per_m2": 2.05, "asymmetry": 0.25, "isotope": "49Ti", "quadrupole_coupling_size_MHz": 12.2, "highest_NQR_line_MHz": 2.61}, "Ti5": {"Vzz_1e21_V_per_m2": -2.05, "asymmetry": 0.52, "isotope": "49Ti", "quadrupole_coupling_size_MHz": 12.3, "highest_NQR_line_MHz": 2.55}, "O1": {"Vzz_1e21_V_per_m2": -1.32, "asymmetry": 0.62, "isotope": "17O", "quadrupole_coupling_size_MHz": 0.815, "highest_NQR_line_MHz": 0.23}, "O2": {"Vzz_1e21_V_per_m2": 0.41, "asymmetry": 0.86, "isotope": "17O", "quadrupole_coupling_size_MHz": 0.254, "highest_NQR_line_MHz": 0.069}, "O3": {"Vzz_1e21_V_per_m2": -0.6, "asymmetry": 0.26, "isotope": "17O", "quadrupole_coupling_size_MHz": 0.371, "highest_NQR_line_MHz": 0.11}, "O4": {"Vzz_1e21_V_per_m2": -1.34, "asymmetry": 0.14, "isotope": "17O", "quadrupole_coupling_size_MHz": 0.828, "highest_NQR_line_MHz": 0.248}, "O5": {"Vzz_1e21_V_per_m2": 0.95, "asymmetry": 0.73, "isotope": "17O", "quadrupole_coupling_size_MHz": 0.586, "highest_NQR_line_MHz": 0.162}, "O6": {"Vzz_1e21_V_per_m2": -1.09, "asymmetry": 0.49, "isotope": "17O", "quadrupole_coupling_size_MHz": 0.676, "highest_NQR_line_MHz": 0.195}, "O7": {"Vzz_1e21_V_per_m2": -2.33, "asymmetry": 0.26, "isotope": "17O", "quadrupole_coupling_size_MHz": 1.44, "highest_NQR_line_MHz": 0.426}, "O8": {"Vzz_1e21_V_per_m2": -0.53, "asymmetry": 0.77, "isotope": "17O", "quadrupole_coupling_size_MHz": 0.325, "highest_NQR_line_MHz": 0.089}, "O9": {"Vzz_1e21_V_per_m2": -1.23, "asymmetry": 0.65, "isotope": "17O", "quadrupole_coupling_size_MHz": 0.763, "highest_NQR_line_MHz": 0.214}, "O10": {"Vzz_1e21_V_per_m2": 1.99, "asymmetry": 0.43, "isotope": "17O", "quadrupole_coupling_size_MHz": 1.23, "highest_NQR_line_MHz": 0.357}, "O11": {"Vzz_1e21_V_per_m2": 0.89, "asymmetry": 0.91, "isotope": "17O", "quadrupole_coupling_size_MHz": 0.551, "highest_NQR_line_MHz": 0.148}, "O12": {"Vzz_1e21_V_per_m2": -0.62, "asymmetry": 0.78, "isotope": "17O", "quadrupole_coupling_size_MHz": 0.384, "highest_NQR_line_MHz": 0.105}, "O13": {"Vzz_1e21_V_per_m2": -1.19, "asymmetry": 0.64, "isotope": "17O", "quadrupole_coupling_size_MHz": 0.736, "highest_NQR_line_MHz": 0.207}, "O14": {"Vzz_1e21_V_per_m2": 2.02, "asymmetry": 0.12, "isotope": "17O", "quadrupole_coupling_size_MHz": 1.25, "highest_NQR_line_MHz": 0.375}}}, "structure": {"cell": {"a": 8.335, "b": 8.52, "c": 10.51, "alpha": 104.15, "beta": 102.15, "gamma": 112.53}, "sites": [["Na", "1a", 0, 0, 0], ["Na", "1h", 0.5, 0.5, 0.5], ["Na", "2i", 0.0524, 0.8229, 0.4857], ["Na", "2i", 0.0653, 0.6283, 0.9351], ["Na", "2i", 0.125, 0.4872, 0.3903], ["Na", "2i", 0.1913, 0.1228, 0.3307], ["Na", "2i", 0.209, 0.918, 0.795], ["Na", "2i", 0.3163, 0.8335, 0.3231], ["Na", "2i", 0.3873, 0.0221, 0.1159], ["Ti", "2i", 0.1216, 0.2744, 0.8452], ["Ti", "2i", 0.2838, 0.5741, 0.7092], ["Ti", "2i", 0.3117, 0.387, 0.1742], ["Ti", "2i", 0.3534, 0.2226, 0.6497], ["Ti", "2i", 0.4651, 0.6776, 0.0309], ["O", "2i", 0.0616, 0.41, 0.7424], ["O", "2i", 0.0936, 0.2585, 0.1888], ["O", "2i", 0.0967, 0.8539, 0.1423], ["O", "2i", 0.1235, 0.1021, 0.6901], ["O", "2i", 0.1783, 0.6724, 0.6155], ["O", "2i", 0.228, 0.4906, 0.0304], ["O", "2i", 0.2527, 0.3606, 0.5631], ["O", "2i", 0.286, 0.206, 0.9841], ["O", "2i", 0.3191, 0.0491, 0.5039], ["O", "2i", 0.3529, 0.7595, 0.9085], ["O", "2i", 0.3938, 0.6022, 0.3256], ["O", "2i", 0.4179, 0.4524, 0.8555], ["O", "2i", 0.4566, 0.3, 0.273], ["O", "2i", 0.4805, 0.1521, 0.8022]], "relaxed_in": "r²SCAN", "starting_structure": "a calculated one from the Materials Project"}, "ground_state": {"method": "r²SCAN", "program": "dft", "energy_above_hull_meV_per_atom": 0, "magnetic_order": "none"}, "notes_on_the_results": {"notes": ["Where the asymmetry is near 1, Vzz's sign and axis say little."]}, "run_times": {"this_property": ["r²SCAN single point with electric field gradients (54 atoms, 72 k-points): 44 s on 16 vCPUs (AMD EPYC)."]}}